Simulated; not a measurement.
{"step": "CCHCHO* → CCHCO* + H*", "face": "Ru(0001)", "about": "Part of a network of reactions for the thermal atomic layer deposition of Ru on itself. The slab was cut from the crystal at rev-vdW-DF2's lattice (a = 2.711, c = 4.276 Å), and is 6.4 Å thick, with its lowest 50% of atoms held. In rev-vdW-DF2's tests of this slab with Cl, CO and an adatom, a finer k-mesh than the energies' moved an energy of adsorption by up to 0.01 eV (0.5%), a wider cell (where the site was the same) by 0.01 eV (0.6%), and more held layers by 0.07 eV (3.3%), where the percentages are of those energies' mean size.", "method": "Plane-wave PAW DFT in our DFT code. rev-vdW-DF2 made the structures and vibrations, from starts that learned potentials proposed, and r²SCAN+rVV10, optB88-vdW and RPBE are single points on those structures. optB88-vdW is close kin to rev-vdW-DF2, so their agreement shows little, and RPBE has no dispersion, so it binds large fragments too weakly. A star marks what is adsorbed. Each fragment is alone in its cell on a clean face, where a film that grows is crowded and rough. Energies are electronic, with no zero-point energy unless they say so. The slab is Ru64, with its lowest 32 atoms held, in a cell of 1.02 nm² by 22.5 Å, with a dipole correction. Its k-mesh is 2×2 shifted for structures and 3×3 shifted for energies, which are extrapolated from a Gaussian smearing of 0.2 eV. Each energy had a search for lower electronic states. rev-vdW-DF2's also tested for a magnet, and the other methods have spin only where it found one. Wavenumbers are with the slab held still, so by the reduced mass the stretch of a bond to one of its atoms is too low, by up to about half where that atom is much the lighter. Reactants and products are each at their lowest found, and apart, from runs that aren't among those timed here. Atoms count as bonded within 1.22 times the sum of their covalent radii plus 0.1 Å, and hollows of different stacking aren't told apart.", "search": "The learned potential PET-MAD began 18 scans and 40 guesses with the bonds half made, and refined the lowest, which it also tried at 24 other places. Another learned potential climbed from 32 copies of the lowest tops. DFT tried 1 of the lowest paths, and a lower one may exist. Moves between sites and conformers are taken to be faster than the step. One calculator jumped between all these structures, which is the likely cause of any warning on its trajectory's energy.", "known_errors": ["Against 15 barriers of small molecules on Ru, Rh, Ir and NiAl, derived from measurements (three are those of functionals that match molecular beams, one of them RPBE), the mean absolute error was 0.41 eV (46% of the mean size) in rev-vdW-DF2, 0.50 (55%) in r²SCAN+rVV10, 0.35 (39%) in optB88-vdW and 0.16 (18%) in RPBE. On average rev-vdW-DF2 put the 7 from the gas 0.56 eV (77%) too low, the 5 splittings on the surface 0.29 eV (31%) too low and the 3 recombinations 0.28 eV (22%) too high. In rev-vdW-DF2, 29 differences between them of over 0.2 eV (0.87 on average) were 58% off, and 86% had the right sign. So rev-vdW-DF2 missed our pass mark (0.2 eV and 25%, with differences under 50% off and 85% right in sign). RPBE met it. Trends between faces are barely tested. No measured case had a halogen, a precursor or a large ligand, or was on Mo or a silicide.", "A random 162 steps were searched again on PET-MAD alone, about three times as hard and from another seed. In rev-vdW-DF2 its top was over 0.1 eV lower (about 14% of a typical barrier) in 24, and that much higher in 11. Only 10 of the lower ones were converged saddles that lead to the products, and those were at most 0.5 eV lower.", "As a test of the program alone, VASP made r²SCAN+rVV10 single points on the same structures for 1099 steps of smaller fragments without spin. Its barriers differed from our DFT code's by a mean 0.004 eV (0.6% of their mean size), and by at most 0.03."], "outcome": "The top is a saddle that was converged on DFT's forces, with a negative curvature along its mode. DFT relaxations from its two sides gave the structures before and after it. Those could stop at 0.05 eV/Å, so either may be a shelf and no true minimum.", "top_above_the_reactants_eV": {"rev-vdW-DF2": 0.35, "r²SCAN+rVV10": 0.31, "optB88-vdW": 0.5, "RPBE": 0.5, "range": "0.19 eV, 46% of their mean size (0.19 eV without RPBE)"}, "reaction_energy_eV": {"rev-vdW-DF2": -0.19, "r²SCAN+rVV10": -0.25, "optB88-vdW": -0.04, "RPBE": -0.03, "range": "0.22 eV, 173% of their mean size (0.21 eV without RPBE)", "signs": "too near zero to tell"}, "rates": {"about": "By transition-state theory, at kT/h over the highest in free energy of the top and the two sides, with no tunnelling, diffusion or count of equivalent paths. Where two fragments meet, a constant is per site, and is to be multiplied by both coverages. The adsorbate's atoms vibrate harmonically on a rigid slab, with imaginary modes and those under 50 cm⁻¹ raised to that, which understates the entropy of what is loosely bound.", "°C": [200, 300, 400], "forward": {"rev-vdW-DF2_zero_point_change_to_the_top_eV": -0.17, "rev-vdW-DF2_prefactor_over_the_top_at_300_°C_per_s": "3.4e+12", "log10_rate_constant_per_s": {"rev-vdW-DF2": [10.5, 10.9, 11.2], "r²SCAN+rVV10": [11.0, 11.3, 11.5], "optB88-vdW": [9.0, 9.6, 10.1], "RPBE": [8.9, 9.6, 10.1], "range": [2.1, 1.7, 1.4], "range_without_RPBE": [2.0, 1.7, 1.4]}}, "backward": {"rev-vdW-DF2_zero_point_change_to_the_top_eV": -0.01, "rev-vdW-DF2_prefactor_over_the_top_at_300_°C_per_s": "9.7e+12", "log10_rate_constant_per_s": {"rev-vdW-DF2": [7.3, 8.3, 9.0], "r²SCAN+rVV10": [7.1, 8.2, 9.0], "optB88-vdW": [7.3, 8.3, 9.1], "RPBE": [7.4, 8.4, 9.1], "range": [0.3, 0.2, 0.1], "range_without_RPBE": [0.2, 0.1, 0.1]}}}, "in_rev-vdW-DF2": {"apart": {"CCHCHO*": "C to 3 Ru; C to 1 Ru; O to 1 Ru", "CCHCO*": "C to 3 Ru (×2); C to 1 Ru; O to 1 Ru", "H*": "H to 3 Ru"}, "along_the_path": {"before": {"eV_against_the_top_on_the_structures_mesh": -0.13, "parting_C4–H5_Å": 1.19, "bonded": "C to 3 Ru; C to 1 Ru; C to 2 Ru; H to 1 Ru; O to 1 Ru"}, "top": {"eV_against_the_top_on_the_structures_mesh": 0.0, "parting_C4–H5_Å": 1.53, "bonded": "C to 3 Ru (×2); C to 1 Ru; H to 1 Ru; O to 1 Ru"}, "after": {"eV_against_the_top_on_the_structures_mesh": -0.57, "parting_C4–H5_Å": 2.96, "bonded": "C to 3 Ru (×2); C to 1 Ru; H to 3 Ru; O to 1 Ru"}}, "at_the_top": {"bonds_to_the_slab_Å": {"C1–Ru(s)": [2.0, 2.04, 2.09], "C2–Ru(s)": [2.18], "C4–Ru(s)": [2.15, 2.27, 2.51], "H5–Ru(s)": [1.69], "O6–Ru(s)": [2.13]}, "own_bonds_Å": {"C1–C2": 1.44, "C2–H3": 1.09, "C2–C4": 1.47, "C4–O6": 1.3}, "bader_charge_e": -1.04, "bader_charges_e": {"C1": -0.49, "C2": -0.08, "H3": 0.08, "C4": 0.52, "H5": -0.04, "O6": -1.03}, "work_function_eV": {"clean": 5.3, "with_it": 5.21}, "d_band_centre_of_the_bonded_atoms_when_clean_eV": -1.46, "largest_move_of_a_slab_atom_Å": 0.12, "wavenumbers_cm-1": "711i 184 231 308 319 454 462 510 560 587 641 797 1005 1113 1227 1277 1753 3045", "structure_Å": "C1 0.00 0.00 1.28; C2 0.21 1.17 2.09; H3 -0.50 1.51 2.86; C4 1.30 2.06 1.70; H5 2.64 1.33 1.76; O6 1.37 3.30 2.09; Ru(s) -1.49 -0.78 0.12; Ru(s) 1.35 -0.82 0.06; Ru(s) -0.12 1.64 -0.02; Ru(s) 1.28 3.96 0.06; Ru(s) 2.64 1.57 0.08"}}, "run_times": ["a search for a fragment's poses with the learned potential PET-MAD (70 atoms): 277 s on 16 vCPUs (AMD EPYC).", "a search for a step's saddles with the learned potential PET-MAD (70 atoms): 433 s on 16 vCPUs (AMD EPYC).", "rev-vdW-DF2 search for a saddle and its ends in our DFT code, with the learned potential PET-MAD choosing the steps (70 atoms): 273 s on 16 vCPUs (AMD EPYC).", "rev-vdW-DF2 relaxation of a slab in our DFT code (64 atoms): 29 s on 16 vCPUs (AMD EPYC).", "rev-vdW-DF2 single point on a slab in our DFT code, with a search for lower electronic states, 3 runs (64 to 70 atoms): 16 to 310 s each on 16 vCPUs (AMD EPYC).", "r²SCAN+rVV10 single point on a slab in our DFT code, with a search for lower electronic states, 2 runs (64 to 70 atoms): 120 to 130 s each on 16 vCPUs (AMD EPYC).", "optB88-vdW single point on a slab in our DFT code, with a search for lower electronic states, 2 runs (64 to 70 atoms): 32 to 43 s each on 16 vCPUs (AMD EPYC).", "RPBE single point on a slab in our DFT code, with a search for lower electronic states, 2 runs (64 to 70 atoms): 24 to 30 s each on 16 vCPUs (AMD EPYC).", "searches for saddles and their ends with a learned potential, and not DFT (70 atoms): 19 s on one shared H100.", "rev-vdW-DF2 force constants of an adsorbate by finite differences in our DFT code (70 atoms): 399 s on 16 vCPUs (AMD EPYC)."]}